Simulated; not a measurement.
{"formula": "CaC6", "space_group": "P6_3/mmc", "property": "plasma frequency and Fermi velocity", "method": {"name": "r²SCAN", "program": "The DFT code and BoltzTraP2 26.3.1", "known_error": "In our tests on 28 metals, its plasma frequencies missed the measured ones by 13% in the median and were mostly too high, most of all in the magnets Fe and FeSn, at 1.7 and 2.6 times the measured."}, "notes": ["BoltzTraP2 interpolated the bands from 135 irreducible k-points. The sums over the Fermi surface are at 300 K, without spin–orbit coupling. The plasma frequency is Drude's, unscreened. All electrons are taken to have one mean free path λ, which isn't calculated. Correlations that make electrons heavier are left out."], "values": {"plasma_frequency_eV": 5.91, "rms_fermi_velocity_1e5_m_per_s": 8.14, "resistivity_times_mean_free_path_1e-16_ohm_m2": 12.0, "lowest_plasma_frequency_eV": 3.51, "highest_plasma_frequency_eV": 6.8, "resistivity_times_mean_free_path_along_best_axis_1e-16_ohm_m2": 9.24, "resistivity_times_mean_free_path_along_worst_axis_1e-16_ohm_m2": 30.3}, "structure": {"cell": {"a": 4.33, "c": 8.908}, "sites": [["Ca", "2c", "1/3", "2/3", 0.25], ["C", "12i", 0.3333, 0, 0]], "relaxed_in": "r²SCAN", "starting_structure": "a calculated one from the Open Quantum Materials Database"}, "ground_state": {"method": "r²SCAN", "program": "dft", "energy_above_hull_meV_per_atom": 36, "magnetic_order": "none"}, "notes_on_the_results": {"notes": ["The plasma frequency is 6.80 eV in the ab plane and 3.51 along c, with a root mean square of 5.91. On their own k-mesh, these sums have 0.21 states per eV and atom at the Fermi level.", "The resistivity times λ is 9.24 × 10⁻¹⁶ Ω m² in the ab plane and 30.3 along c, with a harmonic mean of 12.0."]}, "run_times": {"this_property": ["r²SCAN single point with band energies (14 atoms, 405 k-points, bands at 64 k-points): 11 s on 4 vCPUs (AMD EPYC).", "r²SCAN single point with band energies, 2 runs (14 atoms, 405 k-points): 6 s (bands at 135 k-points) and 7 s (bands at 320 k-points) on 16 vCPUs (AMD EPYC).", "BoltzTraP2, band interpolation and Boltzmann transport, 2 runs (14 atoms, 6 bands): 12 s (64 irreducible k-points) and 13 s (135 irreducible k-points) on 4 vCPUs (AMD EPYC).", "Together these used 5.9 vCPU-minutes."]}}